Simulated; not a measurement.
{"formula": "Cs3NaHg2F9", "space_group": "P-3m1", "property": "relaxed structure and formation energy", "method": {"name": "r²SCAN", "program": "dft", "known_error": "On oxides and halides in our tests, it missed measured formation enthalpies by 0.07 eV per atom and volumes by 1% on average. Its competing phases and elements may have used any of our builds. Put on one zero, their energies agreed within 0.13 meV per atom in nine of ten, but about one magnetic run in fifty ended in another state."}, "notes": ["A learned potential took the relaxation's first steps, and DFT finished it. No distortion of lower symmetry was looked for, except any that an order of spins or orbitals brings, so the crystal may be unstable against one.", "The values with spin–orbit coupling rest on a further run, with no atom moved and the spins started along c. All the others leave it out.", "The hull is built from a list of measured and predicted phases of these elements, in the same method. Most of those were relaxed by a learned potential and then loosely by DFT, which in a few left the potential's cell as it was.", "The states at the Fermi level are averaged over about 0.1 eV.", "A label such as Cs1 counts that element's sites, in the structure's order.", "The formation energy is relative to bcc Cs, bcc Na, solid Hg and F₂ molecules.", "Our list of phases has no other structure of this formula, so none was compared.", "Without a U, r²SCAN can turn an insulating oxide or halide with moments into a metal.", "r²SCAN can give a metal moments that are too large, or that the real one lacks, and can choose the wrong order."], "caution": "Some of these results are doubtful; see the notes after them.", "values": {"formation_energy_eV_per_atom": -2.321, "energy_above_hull_meV_per_atom": 0, "cohesive_energy_eV_per_atom": 3.12, "band_gap_eV": 0.0, "states_at_fermi_level_per_eV_per_atom": 0.18, "unenhanced_sommerfeld_coefficient_mJ_per_K2_per_mol_of_atoms": 0.42, "density_g_per_cm3": 6.01, "volume_Å3_per_atom": 18.32, "magnetic_order": "ferromagnetic", "kind_of_order_is_decided_in_this_method": false, "net_moment_μB_per_formula_unit": 1.0, "formation_energy_with_spin_orbit_eV_per_atom": -2.32, "band_gap_with_spin_orbit_eV": 0.0, "states_at_fermi_level_with_spin_orbit_per_eV_per_atom": 0.19, "dimensions_of_bonding": 3, "is_polar": false, "nearest_neighbours_Å": {"Hg–F": 2.2, "Na–F": 2.29, "Cs–F": 3.15}, "neighbours": {"Cs1": "12 F (6 at 3.15 and 6 at 3.19 Å) [CsF₁₂ cuboctahedron]", "Cs2": "12 F (3 at 3.16, 6 at 3.19 and 3 at 3.26 Å) [CsF₁₂ cuboctahedron]", "Na": "6 F at 2.29 Å [NaF₆ octahedron]", "Hg": "6 F (3 at 2.20 and 3 at 2.27 Å) [HgF₆ octahedron]", "F1": "2 Hg at 2.27 Å (180° apart) and 4 Cs (2 at 3.19 and 2 at 3.26 Å)", "F2": "1 Hg at 2.20 Å, 1 Na at 2.29 Å and 4 Cs (1 at 3.15, 1 at 3.16 and 2 at 3.19 Å)"}, "shortest_distances_of_other_pairs_Å": {"Cs–Hg": 3.79, "Cs–Na": 3.87}, "lowest_mixture_of_other_formulas": [{"formula": "Cs4NaHg3F12", "space_group": "Im-3m", "share_of_atoms": 0.667, "formation_energy_eV_per_atom": -2.297, "structure_is_from": "Alexandria"}, {"formula": "Cs2NaHgF6", "space_group": "Fm-3m", "share_of_atoms": 0.333, "formation_energy_eV_per_atom": -2.363, "structure_is_from": "Alexandria"}], "energy_above_that_mixture_meV_per_atom": -2}, "structure": {"cell": {"a": 6.373, "c": 7.812}, "sites": [["Cs", "1a", 0, 0, 0], ["Cs", "2d", "1/3", "2/3", 0.3445], ["Na", "1b", 0, 0, 0.5], ["Hg", "2d", "1/3", "2/3", 0.83], ["F", "3e", 0.5, 0, 0], ["F", "6i", 0.1675, 0.8325, 0.6739]], "relaxed_in": "r²SCAN", "before_relaxation": {"source": "a calculated one from the Alexandria database", "space_group": "P-3m1", "cell": {"a": 6.502, "c": 7.975}, "sites": [["Cs", "1a", 0, 0, 0], ["Cs", "2d", "1/3", "2/3", 0.3446], ["Na", "1b", 0, 0, 0.5], ["Hg", "2d", "1/3", "2/3", 0.8301], ["F", "3e", 0.5, 0, 0], ["F", "6i", 0.1681, 0.8319, 0.6742]]}}, "notes_on_the_results": {"notes": ["Through its 6 F, Na shares corners with 6 Hg. Through its 6 F, Hg shares corners with 3 Na and 3 Hg (Hg–F–Hg 180°). That count leaves out Cs.", "The relaxed crystal is itself among the listed phases, one from Alexandria.", "The magnetic order is undecided, since the lowest states are too close to rank with confidence.", "The Hg ions lie on a symmetry axis and, by a rough count from the net moment, may have their d level partly filled, and no run started from a Jahn–Teller distortion that alternates from ion to ion. So r²SCAN could have missed a gap that needs such a distortion, or an order of the orbitals or charges.", "Its Fermi level lies about 0.2 eV below a gap of about 2.8 eV, with 1 hole between them for every 15 atoms."]}, "run_times": {"relaxation_and_ground_state": ["The learned potential PET-MAD, first guess at the structure, which DFT may not use (15 atoms): 8 s on 4 vCPUs (Intel Xeon).", "r²SCAN single point, 5 runs (15 atoms): from 7 s (135 k-points, light settings) to 26 s (144 k-points, spin-polarised, light settings) on 4 vCPUs (Intel Xeon), summing to 79 s.", "r²SCAN single point, 9 runs (spin-polarised): from 10 s (30 atoms, 72 k-points, light settings) to 29 s (30 atoms, 243 k-points) on 16 vCPUs, summing to 2.6 min.", "r²SCAN relaxation (15 atoms, 144 k-points, spin-polarised, 5 steps): 15 s on 16 vCPUs (Intel Xeon).", "r²SCAN single point with band energies, 2 runs (15 atoms, 486 k-points, spin-polarised): 21 s (bands at 19 k-points) and 39 s (bands at 117 k-points) on 16 vCPUs (Intel Xeon).", "r²SCAN single point with density of states (15 atoms, 100 k-points, 800-point k-mesh for the density of states, spin-polarised): 22 s on 16 vCPUs (Intel Xeon).", "r²SCAN+SOC single point with density of states (15 atoms, 100 k-points, 800-point k-mesh for the density of states): 46 s on 16 vCPUs (Intel Xeon).", "Together these used 86 vCPU-minutes."]}}